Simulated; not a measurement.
{"title": "GeH₂(g) + H* → GeH₃*, at a surface Ge atom on H-covered Ge(111)", "sort": "insertion in a surface bond", "process": "epitaxy on Ge from the vapour, or its doping, pretreatment or contamination", "equation": "GeH₂(g) + H* → GeH₃*", "surface": "H-covered Ge(111): unreconstructed. Each dangling bond bears H. The site is a surface Ge atom. In the equation, * marks a group on the surface.", "molecules": ["germylene"], "series": [{"series": "insertion in a surface bond, as the reaction changes (crystal: Ge; face: (111); cover of the other sites: H; at a surface Ge atom)", "what_changes": "the reaction", "here": "GeH₂(g) + H* → GeH₃*"}, {"series": "insertion in a surface bond, as the crystal changes (reaction: GeH₂(g) + H* → GeH₃*; face: (111); cover of the other sites: H)", "what_changes": "the crystal", "here": "Ge, at a surface Ge atom"}, {"series": "insertion in a surface bond, as the face changes (reaction: GeH₂(g) + H* → GeH₃*; crystal: Ge; cover of the other sites: H; at a surface Ge atom)", "what_changes": "the face", "here": "(111)"}], "method": {"slab": "The slab has 8 atomic layers, and was built at the bulk's r²SCAN+rVV10 lattice constants. Its lowest two layers are held, as is the underside's ending of H. The top's reconstruction and cover were chosen, and weren't tested against others. For this record DFT relaxed all but the 27 held atoms of the slab's 90 (Ge₇₂H₁₈), in a periodic cell of 12.00 by 12.00 Å at 120° (1.25 nm²) that is 30 Å high.", "dft": "Plane-wave PAW DFT in our DFT code, with a cutoff of 510 eV (around which the plane waves fade out), a 2×2 mesh of k-points shifted from Γ by 0.5 and 0.5 of a step, Gaussian smearing of 0.02 eV and a dipole correction. Each gas is one molecule in a box, at the same cutoff. Structures were converged on r²SCAN+rVV10's own forces, to 0.03 eV/Å unless a doubt says otherwise, by our optimiser, in which a learned potential only chooses the next point. Each energy is then a single point with a search for lower electronic states, magnetic ones included. The values in HSE06-D3(BJ), rev-vdW-DF2, RPBE and ωB97M-V are such single points on r²SCAN+rVV10's structures, and not those methods' own minima or saddles. RPBE has no dispersion term, so can put a state that dispersion binds, as it does a large adsorbed molecule, far too high.", "search": "Paths were searched with the potential PET-MAD (PET-MAD-S 1.6, learned from r²SCAN without spin), with D3(BJ) added. From 1 choice of reacting atoms it relaxed 108 poses with the bonds half made, tried to climb from 15 of them to saddles, and drove the bonds from 10 other starts, and found 20 paths, repeats included. 4 of the lowest paths were then tried in DFT. The record gives one that runs downhill from the gas if there is one, and otherwise the lowest, preferring those without side reactions. Each saddle has a negative curvature in DFT, and was followed down on both sides. A lower path, or another reaction altogether, may exist. Any barrier between the gas and the path's start wasn't searched for in DFT.", "clusters": "A value “on a cluster” is the slab's in ωB97M-V, plus the named method's less ωB97M-V's on H12Ge5, which is cut from each structure around the reacting atoms, with H on its 9 cut bonds. A gas is its own cluster. Those runs are our DFT code's, all-electron and scalar-relativistic, with the functionals in x2c-TZVPPall with added diffuse functions, and with no counterpoise correction. CCSD(T) is on restricted Hartree–Fock orbitals, with a frozen core and frozen natural orbitals, in x2c-TZVPPall, and MP2 adds the step to x2c-QZVPPall with diffuse functions, without extrapolating. Whatever the cluster leaves out, such as most of a molecule's binding by dispersion, stays the hybrid's. As a test of the cut, the change from r²SCAN+rVV10 to ωB97M-V in the reaction energy differs by 0.04 eV between cluster and slab, or 1% of that value.", "zero_point_terms": "They are harmonic, from the vibrations of 8 atoms at and around the reacting bonds, with all the others held. Each is for r²SCAN+rVV10's own states, and needn't suit a method whose value is between others.", "warnings": "The optimiser's points go through the program's interface for dynamics, which can warn of a trajectory's energy whenever the search jumps to an unrelated structure. A real change of electronic state at a given structure shows against its single point, and is then listed as a doubt."}, "known_errors": ["This sort of step hasn't been checked against measurements. Where 17 of our saddles' energies from the gas were set against experiments, mostly for small molecules on silicon and metals, r²SCAN+rVV10 was off by 0.38 eV on average (70% of their mean size), and too low in 16. On the same structures the error was 0.30 eV (55%) in rev-vdW-DF2, 0.28 eV (51%) in RPBE.", "In 94 random steps of this kind, a second search with two to four times the tries found a path more than 0.1 eV lower, or one with no barrier, in 6, where barriers averaged 1.0 eV. Six slower ones hadn't ended, and neither search can find a mechanism that wasn't among its routes.", "On our structures, mostly of non-metals, VASP's single points repeated 133 of r²SCAN+rVV10's barriers to 0.008 eV on average (1% of their mean size), and 159 reaction energies to 0.012 eV (1%). A finer k-mesh moved such values by under 0.01 eV on average (under 1%), and by 0.17 eV at most.", "Energies are electronic ones, extrapolated to no smearing, with no zero-point, thermal or entropy terms and no spin–orbit coupling. They hold for this slab and coverage, and the slab's size wasn't varied for this case."], "doubts": ["Some of these results are doubtful; see the notes after them."], "reacting_bonds": {"site_and_mechanism": "the Ge atom enters the Ge–H bond", "bonds_to_form": ["Ge91–Ge5", "Ge91–H89"], "bonds_to_break": ["Ge5–H89"]}, "outcome": "One saddle was found on the path.", "values": [{"quantity": "barrier", "definition": "The energy of the saddle less that of the path's start.", "eV": {"r²SCAN+rVV10": 0.03, "CCSD(T) on a cluster": 0.1, "HSE06-D3(BJ)": 0.07, "rev-vdW-DF2": 0.04, "RPBE": 0.04, "ωB97M-V": 0.14}, "agreement": "The slab's 4 methods with dispersion span 0.11 eV.", "zero_point_term_to_add_eV": {"r²SCAN+rVV10": -0.02}}, {"quantity": "saddle's energy from the gas", "definition": "The energy of the saddle less that of the reactants apart. It's negative where the saddle lies below the gas's level.", "eV": {"r²SCAN+rVV10": -0.85, "CCSD(T) on a cluster": -0.53, "HSE06-D3(BJ)": -0.84, "rev-vdW-DF2": -0.71, "RPBE": -0.28, "ωB97M-V": -0.47}, "agreement": "The slab's 4 methods with dispersion agree on the sign, and span 0.38 eV, or 45% of r²SCAN+rVV10's value. RPBE, without dispersion, has the same sign as r²SCAN+rVV10.", "zero_point_term_to_add_eV": {"r²SCAN+rVV10": 0.05}}, {"quantity": "reverse barrier", "definition": "The energy of the saddle less that of the path's end.", "eV": {"r²SCAN+rVV10": 1.56, "CCSD(T) on a cluster": 1.72, "HSE06-D3(BJ)": 1.61, "rev-vdW-DF2": 1.42, "RPBE": 1.49, "ωB97M-V": 1.69}, "agreement": "The slab's 4 methods with dispersion span 0.27 eV, or 17% of r²SCAN+rVV10's value.", "zero_point_term_to_add_eV": {"r²SCAN+rVV10": -0.09}}, {"quantity": "adsorption energy", "definition": "The energy of the path's start less that of the reactants apart. It's negative where the gas binds. In that state Ge5–Ge91 formed already, though none of the step's bonds has parted. Only places near the reacting sites were searched.", "eV": {"r²SCAN+rVV10": -0.88, "CCSD(T) on a cluster": -0.63, "HSE06-D3(BJ)": -0.91, "rev-vdW-DF2": -0.75, "RPBE": -0.31, "ωB97M-V": -0.6}, "agreement": "The slab's 4 methods with dispersion agree on the sign, and span 0.31 eV, or 35% of r²SCAN+rVV10's value. RPBE, without dispersion, has the same sign as r²SCAN+rVV10.", "zero_point_term_to_add_eV": {"r²SCAN+rVV10": 0.07}}, {"quantity": "reaction energy", "definition": "The energy of the path's end less that of the reactants apart. It's negative where the step releases energy. The product is the minimum in which this path ends, and may not be the lowest.", "eV": {"r²SCAN+rVV10": -2.41, "CCSD(T) on a cluster": -2.25, "HSE06-D3(BJ)": -2.45, "rev-vdW-DF2": -2.13, "RPBE": -1.76, "ωB97M-V": -2.15}, "agreement": "The slab's 4 methods with dispersion agree on the sign, and span 0.32 eV, or 13% of r²SCAN+rVV10's value. RPBE, without dispersion, has the same sign as r²SCAN+rVV10.", "zero_point_term_to_add_eV": {"r²SCAN+rVV10": 0.14}}], "rate_constants": {"about": "log₁₀ of rates in s⁻¹ over one saddle at one site, by harmonic transition-state theory. Each takes its method's energies, and r²SCAN+rVV10's quantum vibrations of the atoms that the zero-point terms cover, with those under 50 cm⁻¹ raised to that. The spread is that of the methods with dispersion. It isn't the whole error, since tunnelling, other paths, anharmonic motion and the other atoms' entropy are left out. None is given where a barrier is too low for the theory, or from a molecule that the method binds by under 3kT. They haven't been checked against measurements, and aren't rates of growth or etching.", "tables": [{"of": "From the path's start over the saddle. The molecule can desorb instead, so this doesn't rank gases by how readily they react.", "rates": [{"celsius": 300, "log10_per_second": {"r²SCAN+rVV10": null, "CCSD(T) on a cluster": 12.1, "HSE06-D3(BJ)": null, "rev-vdW-DF2": null, "RPBE": null, "ωB97M-V": 11.8}}, {"celsius": 400, "log10_per_second": {"r²SCAN+rVV10": null, "CCSD(T) on a cluster": null, "HSE06-D3(BJ)": null, "rev-vdW-DF2": null, "RPBE": null, "ωB97M-V": 12.0}}, {"celsius": 500, "log10_per_second": {"r²SCAN+rVV10": null, "CCSD(T) on a cluster": null, "HSE06-D3(BJ)": null, "rev-vdW-DF2": null, "RPBE": null, "ωB97M-V": 12.1}}]}, {"of": "Backwards from the path's end over the saddle.", "rates": [{"celsius": 300, "log10_per_second": {"r²SCAN+rVV10": -0.1, "CCSD(T) on a cluster": -1.5, "HSE06-D3(BJ)": -0.5, "rev-vdW-DF2": 1.2, "RPBE": 0.5, "ωB97M-V": -1.2}, "spread_in_decades": 2.7}, {"celsius": 400, "log10_per_second": {"r²SCAN+rVV10": 1.9, "CCSD(T) on a cluster": 0.7, "HSE06-D3(BJ)": 1.5, "rev-vdW-DF2": 2.9, "RPBE": 2.4, "ωB97M-V": 0.9}, "spread_in_decades": 2.2}, {"celsius": 500, "log10_per_second": {"r²SCAN+rVV10": 3.3, "CCSD(T) on a cluster": 2.3, "HSE06-D3(BJ)": 3.0, "rev-vdW-DF2": 4.2, "RPBE": 3.8, "ωB97M-V": 2.5}, "spread_in_decades": 1.9}]}]}, "notes": ["In the potential, 5 of the 20 paths that were found reached the product with no saddle."], "states": {"about": "All of these are r²SCAN+rVV10's, unless a key names another method. An atom's number is its place in the cell, and a bonded neighbour is any atom within about 1.3 times the sum of the covalent radii, which at a saddle can be a mere contact. Energies count from the surface before the step, with any arriving gas far away. An imaginary wavenumber is from DFT's curvature along a direction that the optimiser's model gave, so its size is a lower limit. Stiff vibrations are the harmonic ones above 1300 cm⁻¹, of the atoms around the reacting bonds alone. Bader's charges are left out where their basins were doubtful, and on a slab with covalent bonds between like atoms, where their signs can mislead. Löwdin's are on another scale, and are too positive by the electrons that their orbitals miss, as their mean shows. A slab's gap and edges are those of the whole thin slab at its k-points, surface states and underside included, so they aren't the material's own. Those points omit Γ, so they can overstate even the slab's gap, and serve only to compare states. Where a molecule has no bound empty level, its LUMO is a state of its box. The dipole is the whole cell's, and is positive where its positive end is on top.", "in_order": [{"state": "the surface before the step", "is": "a minimum", "lengths_Å": {"Ge5–H89": 1.54}, "stiff_vibrations_per_cm": [2036], "bonded_neighbours_Å": {"Ge5": "H89 1.54, Ge14 2.44, Ge18 2.44, Ge17 2.44", "H89": "Ge5 1.54"}, "loewdin_charges_e": {"Ge5": 0.1, "H89": -0.02, "mean of all atoms": 0.03}, "gap_eV": {"r²SCAN+rVV10": 1.32, "HSE06-D3(BJ)": 1.65}, "band_edges_from_the_vacuum_eV": {"r²SCAN+rVV10": {"highest_filled": -4.62, "lowest_empty": -3.3}, "HSE06-D3(BJ)": {"highest_filled": -4.78, "lowest_empty": -3.13}}, "dipole_e_Å": 0.01}, {"state": "the arriving gas", "is": "a molecule of GeH₂", "stiff_vibrations_per_cm": [1905, 1916], "bonded_neighbours_Å": {"Ge91": "H92 1.59, H93 1.59"}, "loewdin_charges_e": {"Ge91": 0.25, "mean of all atoms": 0.04}, "homo_lumo_gap_eV": {"r²SCAN+rVV10": 2.47, "HSE06-D3(BJ)": 3.18}}, {"state": "the path's start", "is": "a minimum", "energy_eV": -0.88, "lengths_Å": {"Ge91–Ge5": 2.67, "Ge91–H89": 1.8, "Ge5–H89": 1.69}, "stiff_vibrations_per_cm": [1326, 1922, 1951], "bonded_neighbours_Å": {"Ge5": "H89 1.69, Ge14 2.44, Ge17 2.45, Ge18 2.46, Ge91 2.67", "H89": "Ge5 1.69, Ge91 1.80", "Ge91": "H92 1.57, H93 1.57, H89 1.80, Ge5 2.67"}, "loewdin_charges_e": {"Ge5": 0.15, "H89": 0.04, "Ge91": -0.01, "mean of all atoms": 0.03}, "gap_eV": {"r²SCAN+rVV10": 1.32, "HSE06-D3(BJ)": 1.65}, "dipole_e_Å": -0.17}, {"state": "the saddle", "is": "a saddle", "energy_eV": -0.85, "lengths_Å": {"Ge91–Ge5": 2.52, "Ge91–H89": 1.72, "Ge5–H89": 1.88}, "angles_deg": {"H89–Ge5–Ge91": 43, "Ge5–H89–Ge91": 89}, "imaginary_wavenumber_per_cm": 279, "stiff_vibrations_per_cm": [1471, 1997, 2032], "bonded_neighbours_Å": {"Ge5": "H89 1.88, Ge14 2.45, Ge17 2.45, Ge18 2.47, Ge91 2.52", "H89": "Ge91 1.72, Ge5 1.88", "Ge91": "H92 1.55, H93 1.55, H89 1.72, Ge5 2.52"}, "loewdin_charges_e": {"Ge5": 0.15, "H89": 0.03, "Ge91": 0.0, "mean of all atoms": 0.03}, "gap_eV": {"r²SCAN+rVV10": 1.31, "HSE06-D3(BJ)": 1.64}, "dipole_e_Å": -0.11}, {"state": "the path's end", "is": "a minimum", "energy_eV": -2.41, "lengths_Å": {"Ge91–Ge5": 2.43, "Ge91–H89": 1.53, "Ge5–H89": 3.28}, "stiff_vibrations_per_cm": [2117, 2133, 2134], "bonded_neighbours_Å": {"Ge5": "Ge91 2.43, Ge18 2.44, Ge14 2.44, Ge17 2.44", "H89": "Ge91 1.53", "Ge91": "H89 1.53, H93 1.53, H92 1.53, Ge5 2.43"}, "loewdin_charges_e": {"Ge5": 0.01, "H89": -0.03, "Ge91": 0.26, "mean of all atoms": 0.03}, "gap_eV": {"r²SCAN+rVV10": 1.31, "HSE06-D3(BJ)": 1.65}, "dipole_e_Å": 0.02}]}, "structures": {"about": "Positions in Å of the reacting groups and the atoms that hold them, with the vacuum along +z. The slab is periodic in its plane, so two bonded atoms may be printed a cell apart. The minima and saddles are r²SCAN+rVV10's.", "the path's start": "Ge5 1.99 5.75 18.05; Ge14 2.01 3.42 17.33; Ge17 -0.02 6.94 17.34; Ge18 4.02 6.93 17.28; H89 2.52 6.01 19.63; Ge91 1.16 5.26 20.54; H92 1.27 6.66 21.25; H93 2.42 4.59 21.21", "the saddle": "Ge5 1.98 5.74 18.10; Ge14 2.01 3.42 17.32; Ge17 -0.01 6.94 17.32; Ge18 4.00 6.92 17.30; H89 2.75 6.10 19.77; Ge91 1.38 5.39 20.52; H92 1.33 6.73 21.28; H93 2.47 4.56 21.25", "the path's end": "Ge5 2.01 5.77 18.12; Ge14 2.01 3.46 17.32; Ge17 0.02 6.92 17.31; Ge18 4.01 6.92 17.31; H89 3.23 6.54 21.07; Ge91 2.01 5.79 20.55; H92 0.75 6.49 21.06; H93 2.03 4.36 21.11"}, "notes_on_the_results": {"doubts": ["One of the potential's lowest adsorbed complexes reacted as DFT relaxed it, by this step or another, so there may be a way with no barrier, or a deeper well before the saddle."]}, "run_times": ["relaxations with the learned potential PET-MAD and D3(BJ) (90 atoms): 14 s on 8 vCPUs (Intel Xeon).", "search for the step's paths with the learned potential PET-MAD and D3(BJ) (93 atoms): 988 s on 16 vCPUs (AMD EPYC).", "r²SCAN+rVV10 relaxation in our DFT code, with the learned potential PET-MAD choosing the steps, 3 runs (90 to 93 atoms): 57 to 593 s each on 16 vCPUs (AMD EPYC, AMD EPYC 9755, Intel Xeon 6975P-C).", "r²SCAN+rVV10 single point in our DFT code, with a search for lower electronic states, 6 runs (90 to 93 atoms): 137 to 557 s each on 16 vCPUs (AMD EPYC, Intel Xeon).", "r²SCAN+rVV10 relaxation of a molecule in our DFT code, with the learned potential PET-MAD choosing the steps (3 atoms): 18 s on 8 vCPUs (AMD EPYC).", "r²SCAN+rVV10 single point of a molecule in our DFT code, with a search for lower electronic states (3 atoms): 21 s on 8 vCPUs (AMD EPYC).", "r²SCAN+rVV10 search for saddles and their ends in our DFT code, with the learned potential PET-MAD choosing the steps (93 atoms): 12,396 s on 16 vCPUs (Intel Xeon Platinum 8488C).", "rev-vdW-DF2 single point of a molecule in our DFT code, with a search for lower electronic states (3 atoms): 18 s on 8 vCPUs (AMD EPYC).", "RPBE single point of a molecule in our DFT code, with a search for lower electronic states (3 atoms): 14 s on 8 vCPUs (AMD EPYC).", "HSE06-D3(BJ) single point of a molecule in our DFT code, with a search for lower electronic states (3 atoms): 18 s on 8 vCPUs (AMD EPYC).", "ωB97M-V single point of a molecule in our DFT code, with a search for lower electronic states (3 atoms): 42 s on 8 vCPUs (AMD EPYC).", "rev-vdW-DF2 single point in our DFT code, with a search for lower electronic states (90 atoms): 99 s on 16 vCPUs (AMD EPYC).", "RPBE single point in our DFT code, with a search for lower electronic states (90 atoms): 69 s on 16 vCPUs (AMD EPYC).", "HSE06-D3(BJ) single point in our DFT code, with a search for lower electronic states (90 atoms): 29 s on one H200.", "ωB97M-V single point in our DFT code, with a search for lower electronic states (90 atoms): 3,566 s on 16 vCPUs (AMD EPYC).", "rev-vdW-DF2 single points on 3 structures in our DFT code, with a search for lower electronic states (93 atoms): 1,231 s on 16 vCPUs (Intel Xeon).", "RPBE single points on 3 structures in our DFT code, with a search for lower electronic states (93 atoms): 225 s on 16 vCPUs (AMD EPYC).", "HSE06-D3(BJ) single points on 3 structures in our DFT code, with a search for lower electronic states (93 atoms): 100 s on one H100.", "ωB97M-V single points on 3 structures in our DFT code, with a search for lower electronic states (93 atoms): 220 s on one H100.", "r²SCAN+rVV10 force constants by finite differences in our DFT code, 4 runs (90 to 93 atoms): 369 to 1,408 s each on 16 vCPUs (AMD EPYC, Intel Xeon).", "r²SCAN+rVV10 force constants by finite differences in our DFT code (3 atoms): 59 s on 8 vCPUs (Intel Xeon).", "single points of a molecule or a capped cluster in HSE06-D3(BJ), ωB97M-V, r²SCAN+rVV10, in a triple-zeta basis, in our DFT code, 5 runs (3 to 17 atoms): 6 to 43 s each on 8 vCPUs (AMD EPYC, Intel Xeon).", "CCSD(T) of a molecule or a capped cluster in a triple-zeta basis, with MP2 in a quadruple-zeta one, in our DFT code, 4 runs (14 to 17 atoms): 30 to 83 s each on 16 vCPUs (AMD EPYC, Intel Xeon).", "CCSD(T) of a molecule or a capped cluster in a triple-zeta basis, with MP2 in a quadruple-zeta one, in our DFT code (3 atoms): 8 s on 8 vCPUs (Intel Xeon)."]}